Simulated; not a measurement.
{"formula": "ErRh3B", "space_group": "Pm-3m", "property": "relaxed structure and formation energy", "method": {"name": "r²SCAN", "program": "our DFT code", "known_error": "On compounds of trivalent lanthanides with 4f in the core in our tests, it missed measured volumes by 1.5% and five formation enthalpies by 0.1 eV per atom on average. Its competing phases and elements may have used one too. Put on one zero, their energies agreed within 0.13 meV per atom in nine of ten, but about one magnetic run in fifty ended in another state."}, "notes": ["A learned potential took the relaxation's first steps, and DFT finished it. No distortion of lower symmetry was looked for, except any that an order of spins or orbitals brings, so the crystal may be unstable against one.", "The hull is built from a list of measured and predicted phases of these elements, in the same method. Most of those were relaxed by a learned potential and then loosely by DFT, which in a few left the potential's cell as it was.", "The states at the Fermi level are averaged over about 0.1 eV.", "The formation energy is relative to hcp Er (taken without spin, though weak 5d moments would lower it by about 20 meV per atom), fcc Rh and α-rhombohedral B.", "Our list of phases has no other structure of this formula, so none was compared.", "Er is calculated as trivalent, with its 4f electrons held in the core, so their moment and levels are left out. Its PAW file is pslibrary's, regenerated with an added f projector that was set by agreement with VASP.", "Holding 4f in the core leaves false steps in formation energy from one lanthanide to the next. The energy above the hull mostly cancels these steps. A frozen 4f shell overstates the lanthanides' contraction. In our r²SCAN tests against measured cells, insulators' volumes were typically 2% too large with Pr or Nd and 1 to 2% too small with Dy to Tm, against 0.5% too large with Y, La or Lu."], "caution": "Some of these results are doubtful; see the notes after them.", "structure": {"cell": {"a": 4.152}, "sites": [["Er", "1a", 0, 0, 0], ["Rh", "3c", 0, 0.5, 0.5], ["B", "1b", 0.5, 0.5, 0.5]], "relaxed_in": "r²SCAN", "before_relaxation": {"source": "a measured one from the Crystallography Open Database", "space_group": "Pm-3m", "cell": {"a": 4.154}, "sites": [["Er", "1a", 0, 0, 0], ["Rh", "3c", 0, 0.5, 0.5], ["B", "1b", 0.5, 0.5, 0.5]]}}, "values": {"formation_energy_eV_per_atom": -0.883, "energy_above_hull_meV_per_atom": 0, "band_gap_eV": 0.0, "states_at_fermi_level_per_eV_per_atom": 0.62, "unenhanced_sommerfeld_coefficient_mJ_per_K2_per_mol_of_atoms": 1.45, "density_g_per_cm3": 11.29, "volume_Å3_per_atom": 14.32, "magnetic_order_without_4f_moments": "ferromagnetic", "kind_of_order_is_decided_in_this_method": false, "net_moment_without_4f_moments_μB_per_formula_unit": 0.48, "dimensions_of_bonding": 3, "is_polar": false, "nearest_neighbours_Å": {"Rh–B": 2.08, "Er–Rh": 2.94}, "neighbours": {"Er": "12 Rh at 2.94 Å [cuboctahedron]", "Rh": "2 B at 2.08 Å (180° apart), 4 Er at 2.94 Å and 8 Rh at 2.94 Å", "B": "6 Rh at 2.08 Å [BRh₆ octahedron]"}, "lowest_mixture_of_other_formulas": [{"formula": "Er5Rh15B4", "space_group": "P4/mmm", "share_of_atoms": 0.8, "formation_energy_eV_per_atom": -0.841, "structure_is_by_analogy": true}, {"formula": "ErRh3B2", "space_group": "P6/mmm", "share_of_atoms": 0.2, "formation_energy_eV_per_atom": -0.793, "structure_is_from": "the Materials Project"}], "energy_above_that_mixture_meV_per_atom": -52}, "measured": ["Measured at an unlisted temperature: a = 4.154 Å (Takei and Shishido, Journal of the Less Common Metals, 1984; COD 1511104). The relaxed volume is 0.1% smaller.", "Measured: volume 14.34 Å³/atom (diffraction)."], "notes_on_the_results": {"notes": ["The relaxed crystal is itself among the listed phases, one from the Materials Project, and the Materials Project or the COD lists a sample in its space group.", "The magnetic order is undecided, since the lowest states are too close to rank with confidence. DFT often gives a metal weak moments, outside its 4f shells, that the real one lacks, so this one's may not be real."]}, "run_times": {"relaxation_and_ground_state": ["The learned potential PET-OMat, first guess at the structure, which DFT may not use (5 atoms): 8 s on 4 vCPUs (AMD EPYC).", "Our DFT code, r²SCAN single point, 13 runs: from 5 s (5 atoms, 686 k-points, spin-polarised, light settings) to 31 s (10 atoms, 432 k-points, spin-polarised, light settings) on 4 vCPUs (AMD EPYC), summing to 2.6 min.", "Our DFT code, r²SCAN relaxation (5 atoms, 500 k-points, 5 steps): 6 s on 4 vCPUs (AMD EPYC).", "Our DFT code, r²SCAN single point with band energies (5 atoms, 1,372 k-points, bands at 118 k-points, spin-polarised): 17 s on 4 vCPUs (AMD EPYC).", "Together these used 13 vCPU-minutes."]}}